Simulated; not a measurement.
{"formula": "LiH", "space_group": "Fm-3m", "property": "an insulator's quasiparticle gap, as photoemission measures it", "method": {"name": "G₀W₀, starting from the crystal as relaxed in r²SCAN", "program": "dft", "settings": {"start": "r²SCAN"}, "as_run": ["G₀W₀ from r²SCAN, by the DFT code, on the structure that r²SCAN relaxed in the DFT code, with the screening's full dependence on frequency and without spin–orbit coupling or phonons."], "by_quantity": ["band gap, least direct gap: G₀W₀ from r²SCAN"], "in_general": "One step of many-body perturbation theory corrects a starting functional's band edges for screened exchange and correlation. Excitons, phonons and spin–orbit coupling, which usually lower absorption edges, are left out. Started from r²SCAN it averaged 0.1 eV above 24 simple solids' measured gaps, and started from HSE06 0.3, scattering by 0.2. From r²SCAN, shallow filled d levels left gaps too narrow, by 1.4 eV in CuCl and 0.5 in ZnO, probably partly because our basis is incomplete. The DFT code calculates the quasiparticle levels. Our own scripts extrapolate them in plane waves and k-points, interpolate the corrections onto the crystal's denser bands, and for heavy atoms may estimate spin–orbit coupling from its effect in r²SCAN."}, "notes": ["G₀W₀ from r²SCAN, by the DFT code, on the structure that r²SCAN relaxed in the DFT code, with the screening's full dependence on frequency and without spin–orbit coupling or phonons."], "values": {"band_gap_by_G₀W₀_from_r²SCAN_in_eV": 5.46, "least_direct_gap_by_G₀W₀_from_r²SCAN_in_eV": 5.46, "excess_of_the_least_direct_gap_over_the_band_gap_by_G₀W₀_from_r²SCAN_in_eV": 0}, "structure": {"cell": {"a": 4.006}, "sites": [["Li", "4a", 0, 0, 0], ["H", "4b", 0.5, 0.5, 0.5]], "relaxed_in": "r²SCAN", "starting_structure": "a measured one, of the deuterated compound, from the Crystallography Open Database"}, "notes_on_the_results": {"notes": ["Band gap by G₀W₀: 5.46 eV, direct, at X.", "In r²SCAN, G₀W₀'s two edge states lie 3.63 eV apart. With bare exact exchange in place of r²SCAN's exchange and correlation they would lie 10.3 eV apart, so screening takes back 4.9 eV. The quasiparticles' weights Z are 0.78 at the top and 0.82 at the bottom.", "Convergence: 2197 k-points, with the screening and the empty bands cut off at 100 eV, give an unconverged 5.21 eV. Extrapolating the mesh, from 1024 and 2197 points, changes that by −0.01 eV. Extrapolating the basis, by runs with harder PAW files and cutoffs of up to 600 eV on a coarser mesh, changes it by +0.25 eV. The numerical error is about ±0.08 eV, mostly from carrying the basis's effect from the coarser mesh to the edge states."], "on_the_method": {"caveats": ["The numerical error is about ±0.08 eV, mostly from carrying the basis's effect from the coarser mesh to the edge states."], "uncertainty_of_the_calculation": {"band gap": "0.08 eV"}}}, "run_times": {"this_calculation": ["G₀W₀@r²SCAN quasiparticle energies with their ground state, 7 runs (2 atoms): from 1 s (3×3×3 k-mesh, 39 bands, 100 eV screening cutoff) to 47 s (8×8×8 k-mesh, 39 bands, 100 eV screening cutoff) on 4 vCPUs (Intel Xeon), summing to 98 s.", "G₀W₀@r²SCAN quasiparticle energies with their ground state (2 atoms, 13×13×13 k-mesh, 39 bands, 100 eV screening cutoff): 2.1 min on 16 vCPUs (Intel Xeon).", "r²SCAN single point with band energies (2 atoms, 8×8×8 k-mesh, bands at 126 k-points): 1 s on 4 vCPUs (Intel Xeon).", "Together these used 40 vCPU-minutes."]}}